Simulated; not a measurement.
{"formula": "GdRh", "space_group": "Pm-3m", "property": "sound speeds, the Debye temperature, and rough estimates of the thermal conductivity", "method": {"name": "Christoffel's equation for sound, starting from the crystal as relaxed in revPBE", "program": "dft", "run_in": "revPBE", "by_quantity": ["Debye temperature, longitudinal speed of sound, transverse speed of sound: revPBE, from the elastic constants"], "in_general": "The elastic constants, from strained cells in the ground state's own method, give the speeds and the Debye temperature. Cahill's model gives the conductivity of a glass, and Slack's formula a rough one for the crystal, with no scattering calculated and the anharmonicity guessed from Poisson's ratio. In our test on 51 measured crystals, with r²SCAN's elastic constants, Slack's was typically off by a factor of 2.6, either way. The ground state's own program gives the stresses. Our own scripts fit the elastic constants to them, and apply the published formulas."}, "values": {"longitudinal_sound_speed_of_a_polycrystal_in_km/s": 3.65, "shear_sound_speed_of_a_polycrystal_in_km/s": 1.69, "Debye_mean_of_the_sound_speeds_in_km/s": 1.91, "highest_sound_speed_in_any_direction_in_km/s": 3.69, "lowest_sound_speed_in_any_direction_in_km/s": 1.66, "acoustic_impedance_of_a_polycrystal_in_MRayl": 37.1, "Debye_temperature_from_the_elastic_constants_in_K": 205, "least_lattice_thermal_conductivity_at_300_K_by_Cahill's_model_in_W/(m_K)": 0.49, "lattice_thermal_conductivity_at_300_K_by_Slack's_formula_in_W/(m_K)": null}, "structure": {"cell": {"a": 3.487}, "sites": [["Gd", "1a", 0, 0, 0], ["Rh", "1b", 0.5, 0.5, 0.5]], "relaxed_in": "revPBE", "starting_structure": "a measured one from the Crystallography Open Database"}, "notes_on_the_results": {"notes": ["Sound, from the elastic constants by the DFT code's revPBE: in a polycrystal 3.65 km/s lengthwise and 1.69 in shear, from a bulk modulus of 96.5 GPa, a shear modulus of 29.2 GPa and a density of 10.19 g/cm³. Its acoustic impedance is 37.1 MRayl.", "The three waves' speeds in km/s are 3.69, 1.66 and 1.66 along a. Over all directions they range from 1.66 to 3.69.", "Debye temperature: 205 K, from a mean speed of 1.91 km/s, which is over the single crystal's directions and weights the slowest waves most.", "Cahill's model gives 0.49 W/(m K) at 300 K for the conductivity that its lattice would have as a glass, which is roughly the least that it could have.", "In revPBE it is a metal, whose electrons carry and scatter heat, so Slack's estimate is left out."]}, "run_times": {"this_calculation": ["revPBE relaxation in a fixed cell for the elastic constants, 2 runs (2 atoms, 23×23×23 k-mesh, spin-polarised, 1 step): 17 to 23 s each on 16 vCPUs (AMD EPYC).", "revPBE relaxation in a fixed cell for the elastic constants (2 atoms, 23×23×23 k-mesh, spin-polarised, 1 step): 12 s on 4 vCPUs (AMD EPYC).", "Together these used 11 vCPU-minutes."]}}